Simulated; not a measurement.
{"film": "amorphous InGaZnO₄ (cooled at 270 K/ps)", "defect": "one added H", "method": "Plane-wave PAW DFT in VASP 6.6.1, with the potentials In_d, Ga_d_GW, Zn, O and H, at 450 eV, in a periodic amorphous cell of about 72 metal atoms, made self-consistent at the one k-point (¼, ¼, ¼). Each run begins with a rough one in PBEsol, which in a charged cell gives a BRMIX warning, as it starts from neutral atoms. Every run is a single point at a structure that r²SCAN relaxed in our DFT code, in a cell that a learned potential had quenched. A defect's structure is a minimum from a search about one site. It needn't be the lowest there, nor its charge the stable one. The cell has one defect for about 100 O, and a uniform background cancels any charge. Its O are matched to the perfect film's by the least movement, which also names any vacant site, and a distance from the defect is from the nearest of that site and its H. r²SCAN and LAK are meta-GGAs, and HSE06 is a screened hybrid. A quadrupole coupling, as NMR sees it, is C_Q = eQV_zz/h, where V_zz is the largest principal value in size of the electric field gradient at the nucleus, with the atoms at rest and no spin. η is that tensor's asymmetry, from 0 to 1, and near 1 the sign of C_Q means little. Q is 2.85783 for ²H, −25.58 for ¹⁷O, 772 for ¹¹⁵In, 107 for ⁷¹Ga and 122 for ⁶⁷Zn, in mb (Pyykkö, Mol. Phys. 116, 1328, 2018), the last good to 8%. The cores are frozen, so their polarisation is left out. The atoms described are any H, any hydroxyl's O, the nearest metal to any H on metal and, where electrons are trapped, the nearby metal or pair of metals whose spheres gain most s electrons in r²SCAN. Beside an H, those must also match the metals that hold the electrons in our DFT code. If that leaves no O or no metal, the most changed one is added, which is that within 4 Å whose 1s level the defect moves most, up or down. In, Ga and Zn count as bonded to O within 2.65, 2.35 and 2.5 Å, and to H within 2.45, 2.2 and 2.25, and H to O within 1.3.", "film's_making": "The film is modelled by 8 cubic, periodic and stoichiometric cells of 168 atoms, with no surface and no hydrogen of their own. A learned potential cooled each from a melt, at 270 K/ps from 1,900 to 700 K, at no pressure. r²SCAN relaxed the cells to zero pressure, though a cube keeps a shear stress of about 1 GPa, and aged them: it put a vacancy (neutral, and +2) or a proton at each O, or a hydride beside each metal atom, relaxed, undid that and relaxed again, and kept any form that was over 0.04 eV lower with no O–O or metal–metal bond. A wider search can still find lower ones. A sputtered or ALD film isn't made so, and its structure may differ.", "known_errors": "Against PySCF's r²SCAN with all electrons in 11 small molecules, the gradients at In, Ga and Zn were on average 10 to 12% too small with the usual potentials, and 2 to 4% with semicore ones, which free the next s and p shells. With either they were about 4% too small at O, and 3% too large at H. In four cells of amorphous InGaZnO₄, semicore potentials raised In's by 10%, Ga's by 9% and Zn's by 4%. No value here is corrected for that. In five defects' cells with the usual potentials, a cutoff of 600 eV or four k-points moved an element's in r²SCAN by under 1% on average. No larger cell was tried, and no second code has repeated a film.", "lab_check": "Against seven measured couplings of Zn, Ga and O in crystalline oxides and hydroxides, r²SCAN's median miss was 20%, which misses our bar of 15%, LAK's 20% and HSE06's 18%. r²SCAN's were 20 to 26% too small at three Ga, 43% at the one Zn, and up to 17% too large at three O. With semicore potentials, which we tried afterwards, its median miss was 18%. We found none at In or H, or in a film.", "series": "Quadrupole couplings: added H atoms in amorphous InGaZnO₄ (cooled at 270 K/ps)", "cell": {"name": "cell 5, site 122", "atoms_with_no_defect": "In24 Ga24 Zn24 O96", "side_Å": 12.91, "film's_density_g/cm³": 5.75}, "charge": "−1", "hydrogen_is": "a hydroxyl", "atoms_within_4_Å_of_the_defect_or_described_below,_by_their_numbers_in_this_cell,_xyz_in_Å": "H 168: 0.00 0.00 0.00; O 88: -0.26 0.64 0.68; O 75: 0.68 -0.53 -1.78; Ga 27: 1.15 1.76 1.33; Zn 62: -1.40 2.04 -0.79; O 110: -2.00 0.42 -1.61; Ga 24: 1.81 0.96 -1.60; O 72: 2.43 1.07 0.15; In 0: -1.51 -0.22 2.33; O 117: 0.52 2.30 -1.61; O 105: -2.53 -1.32 0.97; Ga 44: -0.92 -0.33 -2.87; Ga 42: 1.69 -2.09 -1.88; Zn 48: -1.80 -2.98 0.41; O 131: -0.01 -1.06 3.41; O 122: 1.68 1.15 2.93; O 95: 0.54 3.42 1.00; O 106: -1.84 1.83 2.55; In 9: -3.58 -0.44 -0.59; In 20: 2.06 -0.95 3.04; O 156: 3.37 -1.31 -1.69; In 1: -1.64 -3.45 -2.04", "about_this_form": ["Its H is bonded as at charge +1, and metals nearby trap the two further electrons. Except in Ga-rich films with no In, such forms nearly always lie over their site's form at +1 in HSE06, even with the Fermi level at the conduction edge.", "The film doesn't go back once this defect is undone, so its changes include a lasting rearrangement."], "nuclei": [{"nucleus": "²H of atom 168", "is": "a hydroxyl's H", "neighbours_(and_how_many_O_each_metal_has)": "nearest O at 0.973 and 1.98 Å; its O has Ga at 1.91 Å (4 O), In at 2.24 Å (5 O), Zn at 2.33 Å (5 O)", "C_Q_MHz": {"r²SCAN": 0.266, "LAK": 0.266, "HSE06": 0.268}, "η": {"r²SCAN": 0.04, "LAK": 0.04, "HSE06": 0.04}}, {"nucleus": "¹⁷O of atom 88", "is": "a hydroxyl's O", "neighbours_(and_how_many_O_each_metal_has)": "Ga at 1.91 Å (4 O), In at 2.24 Å (5 O), Zn at 2.33 Å (5 O); H at 0.973 Å", "from_the_defect_Å": 0.97, "in_the_perfect_film": "Ga at 1.86 Å (4 O), Zn at 1.94 Å (4 O), In at 2.08 Å (4 O)", "moved_from_there_Å": 0.52, "in_the_perfect_film_in_r²SCAN": {"C_Q_MHz": 2.9, "η": 0.73}, "C_Q_MHz": {"r²SCAN": -6.16, "LAK": -6.4, "HSE06": -6.19}, "η": {"r²SCAN": 0.31, "LAK": 0.27, "HSE06": 0.34}}, {"nucleus": "¹¹⁵In of atom 1", "is": "a metal with a share of the trapped electrons", "neighbours": "O at 2.09, 2.23, 2.31 and 2.59 Å; nearest metal Zn at 2.50 Å", "from_the_defect_Å": 4.33, "in_the_perfect_film": "O at 2.08, 2.13, 2.17, 2.30, 2.37 and 2.45 Å; nearest metal Zn at 3.14 Å", "moved_from_there_Å": 0.15, "s_electrons_gained_in_r²SCAN": 0.25, "in_the_perfect_film_in_r²SCAN": {"C_Q_MHz": -264, "η": 0.74}, "C_Q_MHz": {"r²SCAN": -467, "LAK": -478, "HSE06": -496}, "η": {"r²SCAN": 0.18, "LAK": 0.18, "HSE06": 0.18}}, {"nucleus": "⁶⁷Zn of atom 48", "is": "a metal with a share of the trapped electrons", "neighbours": "O at 1.89, 1.94 and 2.07 Å; nearest metal In at 2.50 Å", "from_the_defect_Å": 3.5, "in_the_perfect_film": "O at 1.90, 1.94, 1.96 and 2.01 Å; nearest metal In at 2.85 Å", "moved_from_there_Å": 1.45, "s_electrons_gained_in_r²SCAN": 0.07, "in_the_perfect_film_in_r²SCAN": {"C_Q_MHz": 19.5, "η": 0.36}, "C_Q_MHz": {"r²SCAN": 21.9, "LAK": 22.7, "HSE06": 22.9}, "η": {"r²SCAN": 0.21, "LAK": 0.17, "HSE06": 0.17}}], "other_atoms_within_4_Å": {"columns": "the atom (and its neighbours), its distance from the defect in Å, C_Q in MHz in the perfect film in r²SCAN, the same here in r²SCAN, LAK and HSE06, and η here in r²SCAN", "rows": ["O 75 (Ga3) 1.98 5.49 4.63 4.35 4.79 0.15", "Ga 27 (4 O) 2.49 -15.7 -22.0 -22.1 -22.9 0.92", "Zn 62 (5 O, was 4 O) 2.60 25.0 -33.3 -33.7 -34.8 0.52", "O 110 (InGaZn) 2.60 3.96 5.03 4.73 5.18 0.73", "Ga 24 (4 O) 2.60 -12.6 -18.1 -18.1 -18.9 0.07", "O 72 (Ga3) 2.66 5.04 5.30 4.95 5.47 0.13", "In 0 (5 O, was 4 O) 2.79 -280 304 304 323 0.52", "O 117 (InGa2Zn) 2.85 3.62 3.35 3.22 3.40 0.15", "O 105 (In2Zn) 3.01 3.74 3.72 3.39 3.95 0.54", "Ga 44 (4 O) 3.03 15.9 20.6 20.7 21.5 0.21", "Ga 42 (4 O) 3.28 15.4 15.8 15.9 16.6 0.81", "O 131 (In2Zn) 3.57 -4.09 5.93 5.58 6.16 0.70", "O 122 (InGa2) 3.57 -4.06 5.88 5.55 6.06 0.62", "O 95 (InGa2, was Ga3) 3.60 3.92 4.85 4.63 4.99 0.38", "O 106 (In2Zn) 3.64 5.69 -5.26 -4.84 -5.59 0.96", "In 9 (5 O) 3.65 155 172 171 182 0.84", "In 20 (5 O) 3.79 281 392 387 414 0.70", "O 156 (InGa2) 3.99 4.62 3.31 3.05 3.45 0.32"]}, "run_times": ["r²SCAN ground state, with core levels and field gradients, in VASP, 2 runs (168 to 169 atoms): 433 to 610 s each on 16 vCPUs (AMD EPYC, Intel Xeon).", "LAK ground state, with core levels and field gradients, in VASP (169 atoms): 792 s on 16 vCPUs (Intel Xeon).", "HSE06 ground state, with core levels and field gradients, in VASP (169 atoms): 3,278 s on 16 vCPUs (AMD EPYC)."]}